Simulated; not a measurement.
{"material": "amorphous As₂₇Se₇₃", "nominal_atomic_percent": {"As": 27.0, "Se": 73.0}, "how_its_cells_were_made": "A learned potential (a NEP) cooled 6 melts of about 100 atoms (starting temperature 1200 K) at 0.7 K/ps, under 0.3 GPa, and another, PET-MAD, annealed them. VASP, in r²SCAN+rVV10 without spin, then relaxed each glass's atoms and volume at 0 K. The melts were cooled under a load, which was chosen to bring six trial glasses near their measured densities. So fast a quench leaves more disorder than a real glass has, and the composition may really crystallise or unmix.", "cell": "Number 4 of 6. One cell's values scatter about the glass's.", "atoms_in_the_cell": {"As": 28, "Se": 75}, "structure": {"method": "A learned potential's quench, last relaxed in r²SCAN+rVV10 by our DFT code.", "cubic_cell_side_angstrom": 14.482, "positions_angstrom": {"As": [[6.21, 10.92, 13.46], [11.48, 10.46, 3.7], [6.8, 4.9, 8.19], [5.67, 10.49, 9.71], [4.76, 12.09, 5.44], [6.36, 8.4, 6.73], [8.17, 12.09, 1.13], [13.49, 7.92, 4.87], [12.91, 12.71, 1.14], [13.88, 11.58, 11.13], [8.43, 11.64, 5.29], [1.26, 13.81, 9.33], [8.59, 0.28, 3.74], [5.23, 0.07, 1.26], [3.7, 8.14, 1.9], [11.69, 3.83, 12.36], [1.7, 2.24, 5.72], [1.84, 4.74, 8.14], [12.38, 4.44, 8.65], [2.57, 8.42, 8.84], [13.67, 0.78, 3.64], [2.02, 12.75, 3.89], [8.67, 0.21, 8.81], [3.66, 1.01, 12.75], [13.38, 7.5, 10.06], [8.07, 3.3, 2.15], [4.74, 2.76, 9.64], [6.37, 6.19, 1.77]], "Se": [[12.11, 9.82, 9.77], [5.68, 2.95, 7.46], [12.0, 3.73, 5.29], [13.51, 10.35, 5.11], [8.39, 5.62, 2.88], [10.92, 9.63, 11.83], [1.26, 10.56, 3.27], [4.95, 4.23, 2.29], [7.41, 1.28, 10.56], [2.36, 2.62, 9.23], [5.67, 2.34, 13.36], [9.2, 9.01, 0.28], [4.64, 10.04, 11.89], [9.77, 10.32, 6.78], [13.14, 1.9, 12.05], [0.83, 13.67, 11.64], [3.43, 1.11, 4.4], [2.46, 5.79, 13.93], [12.3, 0.82, 13.99], [9.69, 13.83, 1.82], [0.67, 12.5, 0.3], [8.6, 4.82, 13.61], [2.09, 2.07, 14.36], [9.68, 2.74, 13.28], [11.86, 5.49, 1.3], [7.11, 0.84, 14.46], [10.53, 0.39, 10.34], [3.06, 11.5, 7.06], [11.73, 13.03, 13.53], [8.53, 10.0, 2.33], [12.36, 10.4, 1.44], [6.22, 12.68, 2.43], [2.78, 4.37, 5.92], [13.01, 3.99, 14.44], [9.1, 4.0, 8.2], [0.69, 2.68, 3.6], [9.87, 2.33, 3.47], [0.06, 6.66, 13.59], [5.65, 7.94, 3.3], [12.48, 7.46, 0.18], [6.27, 2.88, 3.67], [7.57, 12.34, 12.01], [0.36, 11.56, 8.93], [13.95, 4.79, 10.38], [13.81, 0.56, 8.46], [8.74, 8.25, 6.24], [1.08, 9.81, 11.71], [6.2, 8.2, 9.14], [12.08, 13.58, 9.14], [9.26, 6.38, 10.42], [6.66, 11.9, 6.93], [0.22, 7.27, 2.86], [11.33, 8.04, 3.74], [3.57, 6.19, 8.97], [9.08, 1.94, 7.12], [12.19, 1.42, 5.54], [7.43, 5.55, 11.75], [2.89, 9.2, 6.52], [11.68, 6.8, 8.5], [7.21, 8.73, 13.5], [13.78, 4.46, 6.65], [7.95, 10.76, 10.36], [4.17, 13.45, 13.81], [4.86, 14.47, 5.92], [0.17, 13.69, 5.18], [10.71, 7.29, 12.05], [5.29, 0.42, 10.0], [9.83, 13.61, 5.51], [2.44, 7.1, 3.66], [1.58, 14.02, 1.8], [3.22, 10.5, 1.83], [6.4, 6.06, 6.1], [0.33, 7.91, 8.14], [0.61, 9.02, 13.85], [1.95, 3.86, 12.8]]}}, "density": {"method": "The volume that VASP's r²SCAN+rVV10 gave after the learned potential's quench.", "known_error": "It was about 4% under the measured density in 32 chalcogenide glasses and films.", "g_per_cm3": 4.39}, "thermal_conductivity": {"method": "Calculated by the harmonic theory of Allen and Feldman, in r²SCAN+rVV10 without spin, by our plane-wave PAW DFT code. That relaxed the cell's atoms again at its volume, to 0.003 eV/Å, and found its force constants by perturbation theory, at 300 eV and Γ. They were interpolated to 4×4×4 wavevectors. The long-ranged forces of the Born charges are left out in this cell, where the filled and empty levels at that k-point, which may be a defect's, lie within 0.5 eV, and the levels there are smeared by 0.05 eV. A mode's diffusivity sums its couplings to the others by the heat flux, and we gave that sum's delta function a Gaussian's standard deviation of 0.35 meV, which is four spacings of the lower half of the modes. The modes have Bose–Einstein statistics, and the structure is frozen at every temperature. Anharmonicity, the long free paths of sound waves, any electrons' heat and a film's interfaces are left out.", "known_error": "It usually reads low, and it failed its check on changes. For about 35 chalcogenide glasses and films at room temperature, it gave a median of about 0.75 of the measured value, and 0.6 to 1.15 for eight in ten. Most bulk selenides read about 0.7, as did Ge₂Sb₂Te₅, the best-measured film, while one laboratory's films and two Te-rich glasses mostly read high. It followed the changes among bulk Ge–Ga–Se glasses, but among like tellurides it did worse than assuming none. Other temperatures are unchecked, and many such glasses soften or crystallise below 600 K.", "at_300_k_w_per_m_k": 0.142, "along_x_y_and_z_at_300_k_w_per_m_k": [0.14, 0.182, 0.104], "by_temperature_w_per_m_k": {"100 K": 0.131, "150 K": 0.137, "200 K": 0.14, "250 K": 0.141, "300 K": 0.142, "400 K": 0.143, "500 K": 0.143, "600 K": 0.144}}, "run_times": ["r²SCAN+rVV10 relaxation, perturbation theory and Allen–Feldman sums in our DFT code (103 atoms): 1,102 s on 16 vCPUs (AMD EPYC)."]}